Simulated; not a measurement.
{"formula": "Fe6Ti4O15", "space_group": "P-1", "property": "effective masses", "method": {"name": "r²SCAN+U without spin–orbit coupling or phonons, as the bare bands' conductivity masses, averaged over each edge's carriers at 300 K", "program": "The DFT code and BoltzTraP2 26.3.1"}, "notes": ["A carrier's mass is the harmonic mean over directions.", "The distance to the next band is the least at one k-point, among the states within 0.1 eV of the edge.", "A density-of-states mass is that of one band with both spins which would hold as many carriers.", "The moments are held in their order, which a real crystal may have lost at 300 K. Another order, even of nearly the same energy, can halve or double a heavy mass.", "Values are capped at 50 mₑ. A heavier mass is only rough, and the interpolation's noise can make it far too light.", "These masses can depend strongly on the U, and with the same U two codes differed by a quarter in one of our tests. Real carriers in such a crystal may hop as small polarons, which are left out.", "Coordinates of k are in the reciprocal axes of the conventional cell.", "The remaining notes are on the crystal's structure and ground state.", "In our tests on oxides, the gap in r²SCAN with a U missed measured ones by 0.5 eV on average, and was about as often too wide as too narrow.", "r²SCAN+U can choose the wrong magnetic order, or give one to a crystal that really has none."], "caution": "Some of these results are doubtful; see the notes after them.", "structure": {"cell": {"a": 7.466, "b": 8.829, "c": 9.115, "alpha": 80.38, "beta": 71.73, "gamma": 67.22}, "sites": [["Fe", "2i", 0.033, 0.1627, 0.4767], ["Fe", "2i", 0.161, 0.2408, 0.7271], ["Fe", "2i", 0.2436, 0.5553, 0.6726], ["Fe", "2i", 0.3419, 0.7559, 0.2726], ["Fe", "2i", 0.3602, 0.6453, 0.9272], ["Fe", "2i", 0.4373, 0.9582, 0.8721], ["Ti", "2i", 0.0701, 0.0392, 0.1272], ["Ti", "2i", 0.1382, 0.3563, 0.0757], ["Ti", "2i", 0.2613, 0.4417, 0.3241], ["Ti", "2i", 0.4611, 0.8414, 0.5219], ["O", "2i", 0.0109, 0.2152, 0.2468], ["O", "2i", 0.0278, 0.5082, 0.2592], ["O", "2i", 0.03, 0.8699, 0.2697], ["O", "2i", 0.1677, 0.5349, 0.9322], ["O", "2i", 0.1731, 0.8795, 0.941], ["O", "2i", 0.1866, 0.1894, 0.9531], ["O", "2i", 0.2203, 0.6062, 0.4447], ["O", "2i", 0.223, 0.9094, 0.4647], ["O", "2i", 0.2334, 0.2688, 0.4675], ["O", "2i", 0.3627, 0.9345, 0.1199], ["O", "2i", 0.3781, 0.2901, 0.1339], ["O", "2i", 0.3953, 0.5816, 0.1371], ["O", "2i", 0.4198, 0.0087, 0.6485], ["O", "2i", 0.4139, 0.314, 0.658], ["O", "2i", 0.4335, 0.6741, 0.6815]], "relaxed_in": "r²SCAN+U (U = 2.5 eV on Fe and 1.4 eV on Ti)", "starting_structure": "a calculated one from the Materials Project"}, "values": {"electron_mass_mₑ": 14, "electron_masses_by_direction_mₑ": {"along a": 5.0, "at 12° from the normal to the ac plane": "over 50", "at 15° from the normal to the ab plane": "over 50"}, "electron_density_of_states_mass_mₑ": 7.5, "effective_density_of_conduction_states_at_300_K_per_cm3": 5.1e+20, "conduction_bottom_at": "zone-boundary point k = (0.5, 0, 0.5)", "distance_to_the_next_conduction_band_of_its_spin_eV": 0.05, "distance_to_the_conduction_bottom_of_the_other_spin_eV": 0.61, "hole_mass_mₑ": 16, "hole_masses_by_direction_mₑ": {"at 9° from a": 8.8, "at 17° from the normal to the ac plane": 19, "at 12° from the normal to the ab plane": "over 50"}, "hole_density_of_states_mass_mₑ": 6.6, "effective_density_of_valence_states_at_300_K_per_cm3": 4.3e+20, "valence_top_at": "zone-boundary point k = (0.5, 0.5, 0)", "distance_to_the_next_valence_band_of_its_spin_eV": 0.0, "distance_to_the_valence_top_of_the_other_spin_eV": 1.08}, "ground_state": {"method": "r²SCAN+U", "program": "dft", "energy_above_hull_meV_per_atom": 13, "magnetic_order": "ferrimagnetic", "kind_of_order_is_decided_in_this_method": false}, "notes_on_the_results": {"notes": ["Electrons, whose edge lies at the zone-boundary point k = (0.5, 0, 0.5): 4.97 mₑ along a, 120 at 12° from the normal to the ac plane and 180 at 15° from the normal to the ab plane, with a harmonic mean of 13.9. Their density-of-states mass, that of one band with both spins which would hold as many carriers as all their valleys do, is 7.45 mₑ. At the edge's own wavevector, the next band of its spin lies 0.18 eV higher. Among the states within 0.1 eV of the edge, that vertical distance falls to about 0.05 eV. The other spin's edge lies about 0.61 eV higher.", "Holes, whose edge lies at the zone-boundary point k = (0.5, 0.5, 0): 8.78 mₑ at 9° from a, 18.9 at 17° from the normal to the ac plane and 64 at 12° from the normal to the ab plane, with a harmonic mean of 16.4. Their density-of-states mass, that of one band with both spins which would hold as many carriers as all their valleys do, is 6.61 mₑ. At the edge's own wavevector, the next band of its spin lies 0.08 eV lower. Among the states within 0.1 eV of the edge, that vertical distance falls to zero. The other spin's edge lies about 1.08 eV lower.", "HSE06 puts the conduction bottom near k = (0.5, 0.11, 0.35), so the electrons' masses may differ from these.", "The remaining notes are on the crystal's structure and ground state.", "The magnetic order is undecided, since the lowest states are too close to rank with confidence."], "on_the_method": {"known_error": "We have no test on magnets or on bands as narrow as its electrons' and holes', whose masses depend strongly on the functional and the U, and whose real carriers often hop as small polarons."}}, "run_times": {"this_property": ["r²SCAN+U single point with band energies, 8 runs (50 atoms, 80 k-points, spin-polarised): from 70 s (bands at 1 k-point) to 4.1 min (bands at 160 k-points) on 16 vCPUs, summing to 24 min.", "BoltzTraP2, band interpolation and Boltzmann transport (50 atoms, 13 bands, 315 irreducible k-points): 4 s on 4 vCPUs (AMD EPYC).", "Together these used 6.5 vCPU-hours."]}}